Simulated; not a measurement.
{"formula": "NbO2", "space_group": "I4_1/a", "property": "relaxed structure and ground state", "method": {"name": "optB86b-vdW", "program": "VASP 6.6.1", "in_general": "The crystal is relaxed with density functional theory in VASP, a plane-wave PAW code, using optB86b-vdW, a nonlocal van der Waals functional, with spin. DFT starts from a learned potential's guess (PET-MAD or PET-OMat) where that lies near the starting structure, and from the starting structure too where the guess goes far. A few collinear magnetic orders are tried wherever a moment survives, and the relaxation keeps the starting symmetry unless such an order lowers it. All this is at 0 K, for perfectly ordered crystals, without zero-point energy, spin–orbit coupling or a Hubbard U. VASP gives the energies, forces and stresses, and our own optimiser moves the atoms and the cell, with the stress corrected for the finite cutoff."}, "values": {"volume_Å3_per_atom": 11.79, "density_g_per_cm3": 5.87, "formation_energy_eV_per_atom": -2.719, "band_gap_eV": 0.44, "least_direct_gap_eV": 0.57, "magnetic_order": "none"}, "structure": {"origin_choice": 2, "cell": {"a": 13.707, "c": 6.023}, "sites": [["Nb", "16f", 0.1133, 0.1234, 0.4741], ["Nb", "16f", 0.125, 0.3834, 0.2212], ["O", "16f", 0.0131, 0.3735, -0.0147], ["O", "16f", 0.0272, 0.3763, 0.5056], ["O", "16f", 0.1248, 0.0237, 0.7484], ["O", "16f", 0.1254, 0.0126, 0.2569]], "relaxed_in": "optB86b-vdW", "starting_structure": "a measured one from the Crystallography Open Database", "before_relaxation": {"space_group": "I4_1/a", "origin_choice": 2, "cell": {"a": 13.7, "c": 5.987}, "sites": [["Nb", "16f", 0.118, 0.125, 0.483], ["Nb", "16f", 0.125, 0.383, 0.234], ["O", "16f", 0.014, 0.37, 0.001], ["O", "16f", 0.029, 0.375, 0.501], ["O", "16f", 0.124, 0.03, 0.743], ["O", "16f", 0.132, 0.016, 0.253]]}}, "measured": ["Measured at an unlisted temperature: a = 13.700 Å and c = 5.987 Å (Arkiv foer Kemi 19, 435, 1962; COD 1538349). The relaxed volume is 0.7% larger. In the measured cell, the relaxed fractional coordinates put every atom within 0.11 Å of its measured place."], "notes_on_the_results": {"notes": ["Relaxed NbO₂: space group I4_1/a, 48 atoms in the primitive cell, 11.79 Å³ per atom, 5.87 g/cm³", "Neighbours: Nb1 has 6 O at 1.93 to 2.15 Å and 1 Nb at 2.70 Å [NbO₆ octahedron, uneven bonds, angles 79 to 100°]. Nb2 has 6 O at 1.93 to 2.19 Å and 1 Nb at 2.70 Å [NbO₆ octahedron, uneven bonds, angles 77 to 97°]. O1 has 3 Nb (1 at 2.01, 1 at 2.03 and 1 at 2.10 Å). O2 has 3 Nb (1 at 1.93, 1 at 2.13 and 1 at 2.18 Å). O3 has 3 Nb (1 at 1.93, 1 at 2.15 and 1 at 2.19 Å). O4 has 3 Nb (1 at 2.01, 1 at 2.06 and 1 at 2.07 Å).", "Formation energy: −2.719 eV per atom, from bcc Nb (space group Im-3m) and O₂ molecules.", "Magnetism: no moments. No lower state came from starting with parallel or opposed spins.", "Band gap (optB86b-vdW): 0.44 eV, indirect, from a point near k = (0, 0, 0.5) to Γ. The least direct gap is 0.57 eV, at Γ. Here k is in the reciprocal axes of the conventional cell."]}, "run_times": {"this_calculation": ["The learned potential PET-MAD, first guess at the structure, which DFT may not use (48 atoms): 16 s on 4 vCPUs (Intel Xeon).", "VASP, optB86b-vdW single point, 5 runs (48 atoms): from 4.2 min (3×3×3 k-mesh, spin-polarised, light settings) to 18 min (96 k-points) on 32 vCPUs, summing to 45 min.", "The learned potential PET-OMat, finite-difference Hessian to precondition DFT's relaxation (48 atoms): 11 s on 4 vCPUs (Intel Xeon).", "VASP, optB86b-vdW relaxation (48 atoms, 24 k-points, 5 steps): 23 min on 32 vCPUs (Intel Xeon).", "VASP, optB86b-vdW single point with band energies (48 atoms, 45 k-points, bands at 52 k-points): 25 min on 32 vCPUs (AMD EPYC).", "Together these used 50 vCPU-hours."]}}